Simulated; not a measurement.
{"formula": "Na2B12H12", "space_group": "P2_1/c", "property": "electronic permittivity and Born charges", "method": {"name": "HSE06 perturbation theory, with the ions held, on the structure from r²SCAN", "program": "dft", "known_error": "In our tests of HSE06 on 19 crystals without moments, the electronic permittivity was typically 2% from the measured one, and at worst 35% too low."}, "notes": ["The indices and the reflectance, at normal incidence, hold well below the gap and above the vibrations, and the polarisability is by Clausius and Mossotti's relation. A single permittivity is a mean over directions, and the single index and the reflectance follow from the mean electronic permittivity. The principal indices are listed lowest first, and the birefringence is their spread.", "Tensors have x along a and y in the plane of a and b, and a Born tensor is that of the atom at its site's listed position, with a row for each direction of the field. An element's sites are numbered in the structure's order.", "The structure's stability wasn't tested in HSE06.", "The remaining notes are on the crystal's structure and ground state.", "The gap in r²SCAN is typically 20 to 30% too narrow, by our tests."], "caution": "The crystal's structure or ground state is in some doubt; see the notes after the results.", "structure": {"cell": {"a": 7.05, "b": 10.478, "c": 9.389, "beta": 132.5}, "sites": [["Na", "4e", 0.1167, 0.1852, 0.4761], ["B", "4e", 0.2098, 0.0278, 0.7799], ["B", "4e", 0.2716, 0.0604, 0.9928], ["B", "4e", 0.2606, 0.6001, 0.4265], ["B", "4e", 0.4196, 0.1546, 0.933], ["B", "4e", 0.4005, 0.6051, 0.3249], ["B", "4e", 0.5012, 0.5515, 0.6712], ["H", "4e", 0.0008, 0.0478, 0.6244], ["H", "4e", 0.1071, 0.0993, 0.9871], ["H", "4e", 0.0906, 0.671, 0.3737], ["H", "4e", 0.3649, 0.2357, 0.3852], ["H", "4e", 0.3319, 0.6793, 0.2011], ["H", "4e", 0.4959, 0.5861, 0.79]], "relaxed_in": "r²SCAN", "starting_structure": "a measured one from the Crystallography Open Database"}, "values": {"electronic_permittivity": 2.66, "refractive_index": 1.63, "principal_refractive_indices": [1.615, 1.633, 1.648], "birefringence": 0.033, "reflectance_below_the_gap": 0.058, "electronic_polarisability_Å3_per_formula_unit": 21.8, "electronic_permittivity_tensor": [[2.61, 0, 0.02], [0, 2.67, 0], [0.02, 0, 2.71]], "born_charges_e": [{"site": "Na", "mean": 1.19, "tensor": [[0.99, 0.28, 0.05], [0.27, 1.21, 0.02], [0.08, 0.01, 1.36]]}, {"site": "B1", "mean": 0.02, "tensor": [[-0.04, -0.02, 0.09], [-0.04, -0.11, -0.06], [0.2, -0.09, 0.22]]}, {"site": "B2", "mean": 0.07, "tensor": [[0.33, -0.14, 0.02], [-0.19, -0.05, 0], [0, 0, -0.06]]}, {"site": "B3", "mean": 0.08, "tensor": [[0.2, -0.24, 0.12], [-0.22, 0.12, -0.07], [0.1, -0.07, -0.08]]}, {"site": "B4", "mean": 0.03, "tensor": [[-0.13, -0.05, 0.04], [0.01, 0.29, -0.09], [0.01, -0.11, -0.08]]}, {"site": "B5", "mean": 0.03, "tensor": [[-0.1, 0.04, -0.09], [0.06, 0.08, -0.2], [-0.11, -0.2, 0.12]]}, {"site": "B6", "mean": 0.06, "tensor": [[0.1, -0.07, -0.18], [-0.13, -0.03, 0.12], [-0.22, 0.07, 0.1]]}, {"site": "H1", "mean": -0.25, "tensor": [[-0.14, 0, -0.11], [0, -0.13, 0.05], [-0.16, 0.06, -0.47]]}, {"site": "H2", "mean": -0.24, "tensor": [[-0.41, 0.19, -0.02], [0.2, -0.21, 0.01], [-0.01, 0.01, -0.1]]}, {"site": "H3", "mean": -0.26, "tensor": [[-0.34, 0.22, -0.08], [0.22, -0.28, 0.08], [-0.09, 0.09, -0.17]]}, {"site": "H4", "mean": -0.25, "tensor": [[-0.12, -0.11, -0.02], [-0.07, -0.49, -0.1], [-0.01, -0.12, -0.14]]}, {"site": "H5", "mean": -0.23, "tensor": [[-0.1, -0.02, 0.02], [-0.02, -0.24, 0.19], [0.03, 0.19, -0.35]]}, {"site": "H6", "mean": -0.25, "tensor": [[-0.23, 0.07, 0.16], [0.11, -0.15, -0.14], [0.19, -0.11, -0.36]]}]}, "ground_state": {"method": "r²SCAN", "program": "dft", "energy_above_hull_meV_per_atom": 0, "magnetic_order": "none"}, "notes_on_the_results": {"notes": ["The remaining notes are on the crystal's structure and ground state.", "Learned potentials relaxed some other structures of this formula and put them higher, and DFT didn't calculate them, so one may still be lower."]}, "run_times": {"this_property": ["HSE06 single point (52 atoms, 6 k-points): 11 s on 16 vCPUs (AMD EPYC).", "HSE06 DFPT permittivity and Born charges with their ground state (52 atoms, 6 k-points, further k-points of its own for the field's response): 81 s on 16 vCPUs (AMD EPYC).", "Together these used 25 vCPU-minutes."]}}